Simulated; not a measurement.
{"formula": "YHIBr", "space_group": "R3m", "property": "spin–orbit splittings at the band edges", "method": {"name": "r²SCAN with spin–orbit coupling", "program": "dft", "known_error": "In our tests on 11 semiconductors with no atom heavier than tellurium, r²SCAN's split-off energies were typically 5% under the measured ones (in Carrier and Wei, arXiv:cond-mat/0403409), while its gaps are usually too narrow, and its spin splittings have had only one test against measurement (Sakano et al., arXiv:1205.3005)."}, "notes": ["The bands, and so the gap, were made self-consistent with spin–orbit coupling, with no atom moved.", "Coordinates of k are in the reciprocal axes of the conventional cell.", "The remaining notes are on the crystal's structure and ground state.", "The gap of a halide in r²SCAN+rVV10 is typically 25 to 35% too narrow, by our tests.", "With spin–orbit coupling a gap in r²SCAN+rVV10 is usually too narrow, so it needn't be nearer the real one than the gap without."], "values": {"r²SCAN_gap_without_the_coupling_eV": 3.52, "r²SCAN_gap_with_the_coupling_eV": 3.29, "valence_top_at": "near k = (0.04, 0.02, 1.5)", "conduction_bottom_at": "near k = (0.11, 0.11, 0)", "valence_spin_splitting_meV": 190, "valence_spin_splitting_coefficient_α_eV_Å": "under 0.05", "conduction_spin_splitting_meV": 20}, "structure": {"cell": {"a": 3.905, "c": 22.11}, "sites": [["Y", "3a", 0, 0, 0], ["H", "3a", 0, 0, 0.3347], ["I", "3a", 0, 0, 0.7635], ["Br", "3a", 0, 0, 0.5818]], "relaxed_in": "r²SCAN+rVV10", "starting_structure": "a calculated one from the Alexandria database"}, "ground_state": {"method": "r²SCAN+rVV10", "program": "dft", "energy_above_hull_meV_per_atom": 7, "magnetic_order": "none"}, "notes_on_the_results": {"notes": ["Without the coupling, neither edge is a threefold level that lies clear of the other bands, so no split-off energy is given.", "Spins at the valence edge: the next level's spin isn't opposed to the edge's. The edge and the nearest level with an opposed spin lie 193 meV apart. The edge lies 0.102 Å⁻¹ from the zone-boundary point k = (0, 0, 1.5), where time reversal makes them meet, and 40 meV higher than the band there. Near that point they have no splitting that is linear in k, or one with a coefficient under 0.05 eV Å.", "Spins at the conduction edge: the band's two branches lie 20 meV apart. The edge is a valley away from the k-points at which time reversal makes them meet, so it has no linear coefficient. Of such points the band comes nearest to the edge at the zone-boundary point k = (0, 0, 1.5), 232 meV higher, near which its branches part by 2αk, with α of 0.43 eV Å across [0 0 1] and next to nothing along it."]}, "run_times": {"this_property": ["r²SCAN single point, 2 runs (4 atoms): 6 s (100 k-points) and 11 s (400 k-points) on 4 vCPUs (Intel Xeon).", "r²SCAN single point with band energies, 4 runs (4 atoms, 100 k-points): from 5 s to 8 s (both of those: bands at 31 k-points) on 4 vCPUs, summing to 27 s.", "r²SCAN+SOC single point with band energies (4 atoms, 100 k-points, with a search for the band edges over many further k-points): 7 s on 16 vCPUs (AMD EPYC).", "Together these used 4.8 vCPU-minutes."]}}